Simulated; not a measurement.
{"formula": "Sc2O3", "space_group": "Ia-3", "property": "a dopant's or impurity's charge states, levels and formation energy", "of": {"defect": "P on O's site"}, "series": ["Guests on O's site in Sc2O3 (Ia-3)", "P on O's site in different crystals"], "results": {"r²SCAN": {"method": {"name": "r²SCAN supercell at one k-point, searched from several starting structures in PBEsol, corrected for its size, and set against HSE06's band edges, with the energies of the states that are stable or nearly so from a larger supercell of 160 atoms", "program": "VASP 6.6.1 for the supercells and the alignment of the band edges, and our DFT code for the host's permittivities, gap in HSE06 and competing phases, with our own scripts for the search, the relaxations and the size correction", "known_error": "As it's run here, 23 levels of single acceptors were 0.20 eV from measured ones on average, or 48% of their mean depth, and mostly too deep. It gave no value for 1 more, which may be the harder ones. The tests of the method as it's run here weren't blind: the calculation, and our rules for which values count, were refined after results on those cases had been seen, though nothing was fitted to them. With earlier builds and no larger supercell, a blind test missed our pass mark on 15 acceptors, whose depths were 0.20 eV from measured ones on average (75% of the mean depth), and mostly too large. Formation energies were checked only for 8 interstitial 3d metals in Si, and were 0.43 eV (16%) from measured ones on average, and mostly too low.", "formation_energies": "They are VASP's, all lowered by 0.20 eV, which is our DFT code's difference from it on single points at a charge of +1, each with its own elements. That is because VASP's PAW files here are lighter. At a charge of +7 the shifted energy still lies about 0.39 eV above our DFT code's."}, "values": {"host_band_gap_in_HSE06_eV": 5.69, "stable_charges": [7, 5, 3, 1, -1], "further_charges_may_be_stable": true, "transition_levels": [{"charges": "+7/+5", "above_valence_band_eV": 1.11, "below_conduction_band_eV": 4.58}, {"charges": "+5/+3", "above_valence_band_eV": 2.39, "below_conduction_band_eV": 3.3}, {"charges": "+3/+1", "above_valence_band_eV": 2.61, "below_conduction_band_eV": 3.08}, {"charges": "+1/-1", "above_valence_band_eV": 3.48, "below_conduction_band_eV": 2.21}], "formation_energy_with_fermi_level_at_valence_band_top_eV": {"+7": -11.73, "+6": -9.7, "+5": -9.51, "+4": -7.09, "+3": -4.72, "+2": -1.57, "+1": 0.5, "0": 4.14, "-1": 7.46}, "formation_energy_with_fermi_level_in_mid_gap_eV": 3.35, "growth_for_these_energies": {"favours_the_defect": "most", "chemical_potentials_from_elements_at_0_K_eV": {"P": 0.0, "O": -4.17}, "in_equilibrium_with": ["elemental P", "solid ScP from the Materials Project"]}}, "bader_charges": {"method": "Bader's partition of r²SCAN's density in our DFT code, on VASP's structures and spins, in units of e. They are usually much smaller than formal charges.", "by_the_cell's_charge": {"+7": {"guest": 3.89, "atom_that_it_replaces": -1.4, "nearest_neighbours": [{"element": "O", "count": 4, "mean_charge": -1.57, "in_the_perfect_crystal": -1.4}]}, "+5": {"guest": 2.33, "atom_that_it_replaces": -1.4, "nearest_neighbours": [{"element": "O", "count": 3, "mean_charge": -1.54, "in_the_perfect_crystal": -1.4}]}, "+3": {"guest": 0.95, "atom_that_it_replaces": -1.4, "nearest_neighbours": [{"element": "O", "count": 2, "in_the_perfect_crystal": -1.4}]}, "+1": {"guest": -0.42, "atom_that_it_replaces": -1.4, "nearest_neighbours": [{"element": "O", "count": 1, "mean_charge": -1.46, "in_the_perfect_crystal": -1.4}]}, "−1": {"atom_that_it_replaces": -1.4, "nearest_neighbours": [{"element": "Sc", "count": 4, "mean_charge": 1.96, "in_the_perfect_crystal": 2.1}, {"element": "O", "count": 1, "mean_charge": -1.37, "in_the_perfect_crystal": -1.4}]}}}, "second_code": {"method": "Our DFT code repeated the stable states in r²SCAN as single points on VASP's structures and spins, with its own PAW files and its own energies of the elements. It then searched each for a lower electronic state, with the spin free and the atoms held. The structures, the band edges, any change in a larger supercell and any hydrogen-like estimate are taken from the first calculation, so those aren't checked.", "levels_above_valence_band": {"(+7/+5)": {"VASP_eV": 1.11, "dft_eV": 1.21, "difference_as_percent_of_the_gap": 1.8}, "(+5/+3)": {"VASP_eV": 2.39, "dft_eV": 2.47, "difference_as_percent_of_the_gap": 1.3}, "(+3/+1)": {"VASP_eV": 2.61, "dft_eV": 2.63, "difference_as_percent_of_the_gap": 0.4}, "(+1/−1)": {"VASP_eV": 3.48, "dft_eV": 3.48, "difference_as_percent_of_the_gap": 0.1}}, "formation_energy_from_the_elements_in_mid_gap": {"VASP_eV": 7.72, "dft_eV": 7.52, "difference_as_percent": -2.5}, "search_by_charge": {"+7": "It found no state more than 0.05 eV lower.", "+5": "It found no state more than 0.05 eV lower.", "+3": "It found no state more than 0.05 eV lower.", "+1": "It found no state more than 0.05 eV lower.", "−1": "It found no state more than 0.05 eV lower."}}, "g0w0": {"method": "Our DFT code ran G₀W₀ from r²SCAN, without spin–orbit coupling, on the host's own cell, with a k-mesh of 2×2×2, and on the defect's closed shells, with the supercell's 80 sites and one k-point. A closed shell's quasiparticle gives the level with the atoms held, and our own code corrects that for the cell's size, taking its charge as a point. VASP's energy of the relaxation that follows is added where an electron leaves, and subtracted where one arrives. A level that takes several electrons at once is the mean of its steps. These levels weren't converged in the cell's size or checked against measurements, and a d or f level can depend strongly on the functional from which G₀W₀ starts.", "host's_gap_eV": 6.34, "levels": {"(+5/+3)": {"r²SCAN's_level_as_percent_of_HSE06's_gap": 42, "G₀W₀'s_level_above_its_valence_band_eV": 2.68, "as_percent_of_its_gap": 42, "steps": [{"from_charge": 5, "to_charge": 4, "G₀W₀'s_level_with_the_atoms_held_eV": 4.5, "change_in_a_larger_supercell_eV": -0.15}, {"from_charge": 3, "to_charge": 4, "G₀W₀'s_level_with_the_atoms_held_eV": 1.0, "change_in_a_larger_supercell_eV": 0.02}]}, "(+3/+1)": {"r²SCAN's_level_as_percent_of_HSE06's_gap": 46, "G₀W₀'s_level_above_its_valence_band_eV": 2.93, "as_percent_of_its_gap": 46, "steps": [{"from_charge": 3, "to_charge": 2, "G₀W₀'s_level_with_the_atoms_held_eV": 4.98, "change_in_a_larger_supercell_eV": -0.12}, {"from_charge": 1, "to_charge": 2, "G₀W₀'s_level_with_the_atoms_held_eV": 1.45, "r²SCAN's_relaxation_energy_eV": 0.89, "change_in_a_larger_supercell_eV": -0.06}]}, "(+1/−1)": {"r²SCAN's_level_as_percent_of_HSE06's_gap": 61, "G₀W₀'s_level_above_its_valence_band_eV": 3.83, "as_percent_of_its_gap": 60, "steps": [{"from_charge": 1, "to_charge": 0, "G₀W₀'s_level_with_the_atoms_held_eV": 5.29, "r²SCAN's_relaxation_energy_eV": 1.18, "change_in_a_larger_supercell_eV": -0.01}, {"from_charge": -1, "to_charge": 0, "G₀W₀'s_level_with_the_atoms_held_eV": 2.62, "r²SCAN's_relaxation_energy_eV": 0.94, "change_in_a_larger_supercell_eV": 0.01}]}}}}, "HSE06": {"method": {"name": "HSE06 supercell at one k-point, with the atoms relaxed from where r²SCAN left them after a search in PBEsol, and corrected for its size, with r²SCAN's changes of energy in a larger supercell of 160 atoms", "program": "Our DFT code, after the semilocal runs in VASP 6.6.1, with our own scripts for the search, the relaxations and the size correction", "known_error": "As it's run here, 22 levels of single acceptors were 0.12 eV from measured ones on average, or 29% of their mean depth. It gave no value for 2 more, which may be the harder ones. The tests of the method as it's run here weren't blind: the calculation, and our rules for which values count, were refined after results on those cases had been seen, though nothing was fitted to them."}, "values": {"host_band_gap_eV": 5.71, "stable_charges": [7, 5, 3, 1, -1], "transition_levels": [{"charges": "+7/+5", "above_valence_band_eV": 1.37, "below_conduction_band_eV": 4.34}, {"charges": "+5/+3", "above_valence_band_eV": 2.66, "below_conduction_band_eV": 3.05}, {"charges": "+3/+1", "above_valence_band_eV": 2.74, "below_conduction_band_eV": 2.98}, {"charges": "+1/-1", "above_valence_band_eV": 3.62, "below_conduction_band_eV": 2.09}]}}, "DD-RSH-CAM": {"method": {"name": "DD-RSH-CAM supercell at one k-point, with the atoms relaxed from where r²SCAN left them after a search in PBEsol, and corrected for its size, with r²SCAN's changes of energy in a larger supercell of 160 atoms", "program": "Our DFT code, after the semilocal runs in VASP 6.6.1, with our own scripts for the search, the relaxations and the size correction", "known_error": "As it's run here, 20 levels of single acceptors were 0.53 eV from measured ones on average, or 122% of their mean depth, and mostly too deep. We count that as a miss. It gave no value for 4 more, which may be the harder ones. The tests of the method as it's run here weren't blind: the calculation, and our rules for which values count, were refined after results on those cases had been seen, though nothing was fitted to them."}, "values": {"host_band_gap_eV": 7.28, "stable_charges": [7, 5, 1, -1], "further_charges_may_be_stable": true, "transition_levels": [{"charges": "+7/+5", "above_valence_band_eV": 2.31, "below_conduction_band_eV": 4.97}, {"charges": "+5/+1", "above_valence_band_eV": 3.6, "below_conduction_band_eV": 3.67}, {"charges": "+1/-1", "above_valence_band_eV": 4.5, "below_conduction_band_eV": 2.78}]}}}, "formation_energy_from_the_elements_in_mid_gap": {"about": "The guest comes from its element at 0 K, and any atom that it replaces returns to its own, so no compound limits their chemical potentials. The Fermi level is in the middle of HSE06's gap, and each method has its own lowest charge there. The elements have r²SCAN's structures and magnetic orders in each method, but for weak moments and moves worth under 0.05 eV, and any change that r²SCAN found in a larger supercell is added in each. Unless it's noted otherwise, the r²SCAN and rev-vdW-DF2 values are VASP's, shifted by our DFT code's difference from it on single points in r²SCAN. The HSE06 value comes from the same code and supercells as its levels, with no dispersion forces. The rev-vdW-DF2 value comes from single points in VASP on r²SCAN's structures and spins, at each charge within 0.5 eV of the lowest in r²SCAN. HSE06's and rev-vdW-DF2's formation energies haven't been checked against measurements.", "r²SCAN": {"program": "VASP, shifted towards our DFT code", "charge": 1, "energy_eV": 7.52}, "HSE06": {"program": "our DFT code", "charge": 1, "energy_eV": 7.25, "by_charge_with_fermi_level_at_valence_band_top_eV": {"+7": -9.14, "+5": -6.4, "+3": -1.08, "+1": 4.39, "−1": 11.64}}, "rev-vdW-DF2": {"program": "VASP, shifted towards our DFT code", "charge": 1, "energy_eV": 7.36}, "agreement": {"on_the_sign": "they agree", "spread_eV": 0.27, "spread_as_percent_of_the_mean_size": 4}}, "explaining_quantities": {"about": "These are for the first supercell, and the charges that came out stable, except those whose energy is only an estimate. Each functional relaxes from the last one's structure, and stops once it's predicted to gain under 8 meV more (16 in r²SCAN, after its first step), so distances may be a few hundredths of an Å off its own minimum, or still the last one's. One k-point can split bonds that should be equal, by as much as 6% for a soft centre in a narrow gap, and so a splitting of that size doesn't show a real distortion. A guest's move off its site may be false too. Orbitals are Kohn–Sham ones at the supercell's one k-point, which misses the band edges, and count from that functional's own valence-band top with no correction for the cell's charge, so they aren't transition levels. The nearest atoms needn't all be bonded.", "host_band_edges_on_r²SCAN's_structure_with_the_mean_potentials_aligned": {"r²SCAN": {"valence_band_top_eV": 0.0, "conduction_band_bottom_eV": 4.45}, "HSE06": {"valence_band_top_eV": -0.68, "conduction_band_bottom_eV": 5.02}}, "host_static_permittivity_in_r²SCAN_principal_values": [15.6, 15.6, 15.6], "r²SCAN": {"moments_and_shares": "within VASP's atomic spheres", "nearest_atoms_of_the_replaced_atom_Å": {"Sc": [2.08, 2.12, 2.12, 2.16]}, "by_charge": {"+7": {"nearest_atoms_Å": {"O": [1.53, 1.54, 1.54]}, "guest_off_its_site_Å": 2.19, "largest_move_of_a_host_atom_Å": 2.35, "the_cell's_moment_μB": 0, "highest_filled_orbital": {"eV": -0.13, "percent_on_the_guest": 0}, "lowest_empty_orbital": {"eV": 3.61, "percent_on_the_guest": 0}}, "+5": {"nearest_atoms_Å": {"O": [1.6, 2.58]}, "guest_off_its_site_Å": 2.16, "largest_move_of_a_host_atom_Å": 0.75, "the_cell's_moment_μB": 0, "highest_filled_orbital": {"eV": -0.05, "percent_on_the_guest": 6}, "lowest_empty_orbital": {"eV": 3.97, "percent_on_the_guest": 3}}, "+3": {"nearest_atoms_Å": {"O": [1.67], "Sc": [2.44, 2.65]}, "guest_off_its_site_Å": 1.8, "largest_move_of_a_host_atom_Å": 0.98, "the_cell's_moment_μB": 0, "highest_filled_orbital": {"eV": 1.42, "percent_on_the_guest": 30}, "lowest_empty_orbital": {"eV": 4.0, "percent_on_the_guest": 4}}, "+1": {"nearest_atoms_Å": {"O": [1.75], "Sc": [2.32, 2.52, 2.53]}, "guest_off_its_site_Å": 0.89, "largest_move_of_a_host_atom_Å": 0.48, "the_cell's_moment_μB": 0, "highest_filled_orbital": {"eV": 1.47, "percent_on_the_guest": 40}, "lowest_empty_orbital": {"eV": 3.83, "percent_on_the_guest": 12}}, "-1": {"nearest_atoms_Å": {"Sc": [2.31, 2.35, 2.36, 2.53], "O": [2.65, 2.87]}, "guest_off_its_site_Å": 0.43, "largest_move_of_a_host_atom_Å": 0.35, "the_cell's_moment_μB": 0, "highest_filled_orbital": {"eV": 2.1, "percent_on_the_guest": 35}, "lowest_empty_orbital": {"eV": 4.64, "percent_on_the_guest": 0}}}}, "HSE06": {"moments_and_shares": "Hirshfeld's and Voronoi's, in our DFT code", "nearest_atoms_of_the_replaced_atom_Å": {"Sc": [2.08, 2.12, 2.12, 2.15]}, "by_charge": {"+7": {"nearest_atoms_Å": {"O": [1.53, 1.54, 1.54]}, "guest_off_its_site_Å": 2.19, "largest_move_of_a_host_atom_Å": 2.33, "the_cell's_moment_μB": 0, "highest_filled_orbital": {"eV": -0.15, "percent_on_the_guest": 0}, "lowest_empty_orbital": {"eV": 4.93, "percent_on_the_guest": 1}}, "+5": {"nearest_atoms_Å": {"O": [2.58]}, "guest_off_its_site_Å": 2.15, "largest_move_of_a_host_atom_Å": 0.77, "the_cell's_moment_μB": 0, "highest_filled_orbital": {"eV": 0.08, "percent_on_the_guest": 20}, "lowest_empty_orbital": {"eV": 5.21, "percent_on_the_guest": 3}}, "+3": {"nearest_atoms_Å": {"Sc": [2.45, 2.65]}, "guest_off_its_site_Å": 1.81, "largest_move_of_a_host_atom_Å": 0.97, "the_cell's_moment_μB": 0, "highest_filled_orbital": {"eV": 1.87, "percent_on_the_guest": 40}, "lowest_empty_orbital": {"eV": 5.24, "percent_on_the_guest": 13}}, "+1": {"nearest_atoms_Å": {"O": [1.74], "Sc": [2.34, 2.52, 2.53]}, "guest_off_its_site_Å": 0.89, "largest_move_of_a_host_atom_Å": 0.48, "the_cell's_moment_μB": 0, "highest_filled_orbital": {"eV": 1.86, "percent_on_the_guest": 52}, "lowest_empty_orbital": {"eV": 5.12, "percent_on_the_guest": 26}}, "-1": {"nearest_atoms_Å": {"Sc": [2.31, 2.36, 2.36, 2.54], "O": [2.64, 2.88]}, "guest_off_its_site_Å": 0.45, "largest_move_of_a_host_atom_Å": 0.35, "the_cell's_moment_μB": 0, "highest_filled_orbital": {"eV": 2.54, "percent_on_the_guest": 48}, "lowest_empty_orbital": {"eV": 5.89, "percent_on_the_guest": 2}}}}, "DD-RSH-CAM": {"moments_and_shares": "Hirshfeld's and Voronoi's, in our DFT code", "nearest_atoms_of_the_replaced_atom_Å": {"Sc": [2.08, 2.12, 2.12, 2.15]}, "by_charge": {"+7": {"nearest_atoms_Å": {"O": [1.53]}, "guest_off_its_site_Å": 2.19, "largest_move_of_a_host_atom_Å": 2.32, "the_cell's_moment_μB": 0, "highest_filled_orbital": {"eV": -0.16, "percent_on_the_guest": 0}, "lowest_empty_orbital": {"eV": 6.12, "percent_on_the_guest": 1}}, "+5": {"nearest_atoms_Å": {"O": [1.57, 1.57, 2.58]}, "guest_off_its_site_Å": 2.16, "largest_move_of_a_host_atom_Å": 0.79, "the_cell's_moment_μB": 0, "highest_filled_orbital": {"eV": 0.24, "percent_on_the_guest": 27}, "lowest_empty_orbital": {"eV": 6.47, "percent_on_the_guest": 4}}, "+1": {"nearest_atoms_Å": {"O": [1.72], "Sc": [2.34, 2.54, 2.54]}, "guest_off_its_site_Å": 0.93, "largest_move_of_a_host_atom_Å": 0.49, "the_cell's_moment_μB": 0, "highest_filled_orbital": {"eV": 2.28, "percent_on_the_guest": 54}, "lowest_empty_orbital": {"eV": 6.49, "percent_on_the_guest": 27}}, "-1": {"nearest_atoms_Å": {"Sc": [2.31, 2.36, 2.37, 2.54], "O": [2.65, 2.88]}, "guest_off_its_site_Å": 0.45, "largest_move_of_a_host_atom_Å": 0.36, "the_cell's_moment_μB": 0, "highest_filled_orbital": {"eV": 2.94, "percent_on_the_guest": 50}, "lowest_empty_orbital": {"eV": 7.42, "percent_on_the_guest": 2}}}}}, "structure": {"host": {"relaxed_in": "r²SCAN", "relaxed_by": "our DFT code", "cell": {"a": 9.834}, "sites": [["Sc", "8a", 0, 0, 0], ["Sc", "24d", 0.2859, 0, 0.25], ["O", "48e", 0.0955, 0.1415, 0.6312]], "starting_structure": "a measured one from the Crystallography Open Database"}, "defect_in_r²SCAN": {"supercell_vectors_Å": [[0.0, 0.0, -9.834], [0.0, 9.834, 0.0], [9.834, 0.0, 0.0]], "the_16_nearest_atoms_from_the_guest_by_charge_Å": {"+7": [["O", -0.93, -0.79, -0.92], ["O", -0.86, 0.86, 0.93], ["O", 0.88, -0.9, 0.88], ["O", 0.91, 0.97, -0.78], ["O", 1.55, -1.47, -1.64], ["Sc", 2.72, -0.36, -0.44], ["Sc", 0.16, 2.79, 0.18], ["Sc", 0.17, -0.07, 2.79], ["Sc", -2.85, -0.04, -0.09], ["Sc", 0.3, -0.17, -2.84], ["Sc", 0.3, -2.8, -0.48], ["O", -0.63, -3.55, 1.11], ["O", -1.18, -1.3, 3.38], ["O", -1.12, 1.18, -3.45], ["O", -0.72, 3.53, -1.33], ["O", -3.33, -1.32, 1.44]], "+5": [["O", -0.97, 0.78, 0.98], ["O", -0.97, -0.91, -0.87], ["O", 0.71, -1.06, 0.96], ["O", 1.71, -1.33, -1.41], ["O", 1.72, 1.27, 1.46], ["Sc", 2.62, -0.08, 0.07], ["Sc", 0.42, -0.19, -2.64], ["Sc", 0.4, 2.65, 0.48], ["Sc", -2.78, -0.06, 0.07], ["Sc", 0.41, 0.05, 2.78], ["Sc", 0.38, -2.78, -0.33], ["O", -0.5, 3.4, -1.13], ["O", -1.0, 1.17, -3.31], ["O", -3.27, 1.22, -1.46], ["O", -1.01, -1.28, 3.48], ["O", -0.54, -3.6, 1.25]], "+3": [["O", -0.46, -1.57, 0.3], ["O", -0.46, 0.28, -1.58], ["Sc", 1.29, -1.4, -1.53], ["Sc", 0.59, 1.69, 1.95], ["Sc", -2.13, -0.75, 1.55], ["Sc", -1.76, 2.0, -0.86], ["O", -0.59, 0.05, 2.74], ["O", -0.13, 2.8, 0.36], ["O", -2.93, 0.46, -0.05], ["O", 2.22, -2.19, 0.05], ["O", 2.16, 0.19, -2.37], ["O", -0.28, -2.35, -2.34], ["Sc", 2.89, -0.92, 1.57], ["Sc", 0.79, 1.67, -3.05], ["Sc", -1.78, -2.96, -0.98], ["O", 2.08, 0.47, 2.88]], "+1": [["O", -1.19, 1.25, 0.28], ["Sc", -0.44, 0.42, 2.24], ["Sc", 2.2, 0.2, -1.22], ["Sc", -0.47, -2.18, -1.19], ["O", 0.9, -1.15, -2.49], ["O", 1.07, 1.65, -2.12], ["O", -1.91, -0.85, -2.1], ["Sc", 1.7, -2.06, 1.46], ["Sc", -0.34, 2.88, -1.09], ["Sc", -2.91, 0.66, -1.09], ["Sc", -0.4, 0.37, -3.16], ["O", 1.0, -0.8, 3.0], ["O", 3.1, -1.07, 0.29], ["O", -1.75, -1.16, 2.57], ["O", 0.89, 1.99, 2.58], ["O", 0.97, -3.26, -0.1]], "-1": [["Sc", -0.82, 0.84, 1.99], ["Sc", 1.89, 0.46, -1.3], ["Sc", -0.71, -1.85, -1.28], ["Sc", 1.36, -1.69, 1.29], ["O", -1.8, 1.91, 0.3], ["O", 0.6, -0.83, -2.68], ["O", 0.76, 1.95, -2.18], ["O", 0.64, -0.42, 2.93], ["O", 2.95, -0.81, 0.23], ["O", -2.2, -0.51, -2.17], ["O", 0.67, -3.05, -0.21], ["Sc", -0.68, 3.08, -1.05], ["O", -2.07, -0.8, 2.48], ["Sc", -0.71, 0.69, -3.22], ["O", -2.02, -2.7, 0.23], ["O", 2.85, 1.91, -0.21]]}}}, "notes": {"on all the methods": ["Charges from +7 to −1 were calculated, in a supercell of 80 atoms whose images lie 9.8 Å apart. There, at one mean-value k-point, away from Γ, VASP relaxed 162 defect structures with PBEsol, and then, with r²SCAN, the best at each charge that the defect held. A relaxation stops, often at its first step in the second functional, once it is predicted to gain under 4 meV more in the first or 8 meV in the second (16 after its first step), and that gain is counted. One that runs out of steps may have up to 50 meV left. The size correction (after Kumagai and Oba) uses a static permittivity of 15.6. Of the structures in PBEsol, 60 began from random distortions, at charges of +7, +5, +3, +2, +1, 0 and −1, and two of these came to no usable end. Where PBEsol left other forms near the best there, the lowest few were relaxed in r²SCAN too. Last, 18 in PBEsol began from the best structure of a nearby charge. That stage, with its finds carried to nearby charges, lowered the first supercell's own state by 0.51 eV at +4 and 0.45 eV at +3. Since the first supercell's size can decide between close structures, two more of them, at a charge of +7, were relaxed in r²SCAN in a larger one too. No clearly lower state came of that.", "At a charge of +5 and +7 it has moved so far that it is really an interstitial beside a vacancy.", "Only the nearest neighbours are listed, so longer bonds may be left out.", "Every value leaves out spin–orbit coupling, which in r²SCAN hardly changes the host's gap.", "The host was relaxed with its symmetry kept. On a coarser k-mesh that both codes took, VASP's gap with the supercell's PAW files differs from our DFT code's in HSE06 by −0.010 eV (−0.2%), and in DD-RSH-CAM by +0.015 eV (+0.2%).", "DD-RSH-CAM's share of exact exchange comes from the electronic permittivity in r²SCAN, and wasn't made self-consistent. Fitted to the screening in the random-phase approximation on r²SCAN's bands, its inverse range is 1.45 Å⁻¹.", "The search can still miss a lower structure. In 91 settled defects of a random sample, twelve further random starting structures at each charge that they held lowered the least energy at some Fermi level by over 0.1 eV in 11, in r²SCAN's first supercell. The median of those falls was 0.4 eV (17% of the gap), and the largest 1.9 eV. Counting unstable charges too, 27 of 424 states fell by over 0.1 eV. This record's values include no such further random structures.", "At a charge of +3, the stage with random starts replaced the search's earlier state, for a gain of under 0.5 eV. That earlier state didn't go on to any larger supercell or hybrid, where it could be the lower. ", "To scale any error here, 0.1 eV is 1.8% of this crystal's gap in HSE06. The tests and other runs of ours that the methods' notes cite mostly used earlier builds of the programs."], "on r²SCAN": ["Aligned by the mean electrostatic potential, HSE06's valence-band top lies 0.68 eV below r²SCAN's, and its conduction-band bottom 0.57 eV above r²SCAN's, whose gap is 4.45 eV with the supercell's settings. Unless it is said below, a deep level stays put while those edges move, so its depth changes by that edge's shift.", "With r²SCAN, VASP also relaxed the states that are stable or nearly so in a larger supercell, of 160 atoms whose images lie 13.9 Å apart, and corrected them likewise. That changed their energies by +0.81 eV at +7, +0.60 eV at +6, +0.27 eV at +5, +0.11 eV at +4, +0.14 eV at +3, +0.02 eV at +2, −0.04 eV at +1, −0.06 eV at 0 and −0.05 eV at −1. The results include those changes, while the structures and the relaxation that follows a capture are the first cell's. Any other charge takes the change of the nearest one that was repeated. Counting from the valence-band top, the first cell alone gave (+7/+5) at 1.38 eV; (+5/+3) at 2.46 eV; (+3/+1) at 2.70 eV; (+1/−1) at 3.48 eV. A still larger cell might move (+7/+5) by up to as much again, either way.", "The level (+7/+5) takes more than one electron at once (negative U), and there the charge +6 lies 0.92 eV higher. The level (+5/+3) takes more than one electron at once, but there the charge +4 lies 0.03 eV higher, so near that a negative U isn't shown. The level (+3/+1) takes more than one electron at once (negative U), and there the charge +2 lies 0.54 eV higher. The level (+1/−1) takes more than one electron at once (negative U), and there the charge 0 lies 0.16 eV higher.", "At a charge of −1, it has 4 Sc at 2.31 to 2.53 Å and 1 O at 2.65 Å, where O had 4 Sc at 2.08 to 2.16 Å and 1 O at 2.84 Å, and lies 0.4 Å off the site. At a charge of +1, it has 1 O at 1.75 Å, where O had 4 Sc at 2.08 to 2.16 Å (of which 4 Sc are now 2.32 to 3.04 Å away), and lies 0.9 Å off the site. At a charge of +3, it has 2 O at 1.67 Å, where O had 4 Sc at 2.08 to 2.16 Å (of which 4 Sc are now 2.44 to 3.80 Å away), and lies 1.8 Å off the site, and one Sc atom has moved 1.0 Å away from the defect's site. At a charge of +7, it has 4 O at 1.54 Å, where O had 4 Sc at 2.08 to 2.16 Å (of which 4 Sc are now 2.78 to 4.51 Å away), and lies 2.2 Å off the site, and one O atom has moved 2.3 Å towards the defect's site.", "Of that relaxation, 0.32 eV is the correction for the cell's size, mostly for the ions' polarisation beyond it. The motion and its forces are only those within the cell. By the forces that set off that motion, the phonons' mean energy is 65 meV, and so the Huang–Rhys factor is 14. That makes the band 0.58 eV wide at half its height in the cold, and 0.63 eV at 300 K. The two states' parabolas cross 1.5 eV up, which is the classical barrier to capture without light. Any error in HSE06's gap passes into these energies. That isn't among the levels above, since the state at a charge of 0 misses being stable by 0.16 eV where it comes nearest. In that state, with one unpaired electron and 64% of the atoms' spin on one P and one O, it has 1 O at 2.28 Å and 4 Sc at 2.32 to 2.74 Å, where O had 4 Sc at 2.08 to 2.16 Å, and lies 0.6 Å off the site. Stiff modes rule the phonons' mean energy, so the Huang–Rhys factor is a lower bound. The hole is taken from its band's edge, though by this method it first traps itself in this crystal, by 0.43 eV, which would lower the zero-phonon line by as much. In our tests of an earlier version of this method in GaN, emission peaks were 0.15 to 0.9 eV too low, or 4 to 26% of its gap.", "At a charge of +7 the correction for the cell's size is 6.3 eV. It takes the charge as a point, and hasn't been tested here at so high a charge, so what rests on that state is less sure than usual.", "O₂ is taken as no richer than at 1000 K and 1 bar, and all else is at 0 K. With the Fermi level less than 1.90 eV above the valence-band top its energy is below zero, so it would form until it had pushed the Fermi level back.", "The size correction reaches 6.3 eV in the first supercell, so the energy at a charge of +7, +6, +5 and +4 is less sure. HSE06 often makes so wide a gap too narrow, by a few tenths of an eV or, in the widest, by over 2 eV, so levels may lie further from one edge or both than is given, and one just inside the true gap may be missed. The edges' error also passes into the formation energies of charged states, and of those with a shallow or localised carrier.", "The chemical potentials rest on energies at 0 K in r²SCAN, by our DFT code, of the elements, the host and any competing phases, each relaxed within its symmetry and searched for lower magnetic states in small cells. Those phases were picked from lists of known and predicted crystals by earlier calculations and learned potentials' estimates, so one may have been missed. Unmeasured cells that seem to be only the host with a little of the guest weren't counted."], "on HSE06": ["Our DFT code then relaxed the perfect cell and nine of the defect's structures in HSE06, on the same lattice. The perfect cell's atoms moved by up to 0.01 Å, which gained 0.01 eV, and the defect's structures were given the same moves beforehand. The valence-band top and the gap of 5.71 eV are HSE06's by our DFT code for the crystal's own cell, whose atoms were relaxed likewise, but on a k-mesh and with its symmetry kept. That widened the gap by 0.02 eV.", "At each structure's end our DFT code searched for a lower electronic state, with the net spin free. The atoms were held in that search, so it can miss a state that is lower only once they have moved. For the states that count it found none more than 0.03 eV lower.", "With r²SCAN, VASP also relaxed the states that are stable or nearly so in a larger supercell, of 160 atoms whose images lie 13.9 Å apart, and corrected them likewise. That changed their energies by +0.81 eV at +7, +0.60 eV at +6, +0.27 eV at +5, +0.11 eV at +4, +0.14 eV at +3, +0.02 eV at +2, −0.04 eV at +1, −0.06 eV at 0 and −0.05 eV at −1. HSE06 wasn't run in that cell, and its energies at those charges are given the same changes. A still larger cell might move a level by up to as much again, either way. Any other charge takes the change of the nearest one that was repeated.", "As the Fermi level rises through the gap, the defect's charge goes from +7 to +5, then +3, then +1, then −1. (+7/+5) lies 1.37 eV above the valence-band top and 4.34 eV below the conduction-band bottom. It takes more than one electron at once (negative U), and there the charge +6 lies 0.97 eV higher. (+5/+3) lies 2.66 eV above the valence-band top and 3.05 eV below the conduction-band bottom. It takes more than one electron at once (negative U), and there the charge +4 lies 0.27 eV higher. (+3/+1) lies 2.74 eV above the valence-band top and 2.98 eV below the conduction-band bottom. It takes more than one electron at once (negative U), and there the charge +2 lies 0.61 eV higher. (+1/−1) lies 3.62 eV above the valence-band top and 2.09 eV below the conduction-band bottom. It takes more than one electron at once (negative U), and there the charge 0 lies 0.25 eV higher.", "Counting from the valence-band top, the study from r²SCAN's energies, in HSE06's gap of 5.69 eV on r²SCAN's structure, has (+7/+5) at 1.11 eV; (+5/+3) at 2.39 eV; (+3/+1) at 2.61 eV; (+1/−1) at 3.48 eV.", "At a charge of −1, it has 4 Sc at 2.31 to 2.54 Å and 1 O at 2.64 Å, where O had 4 Sc at 2.08 to 2.15 Å, and lies 0.4 Å off the site. At a charge of +1, it has 1 O at 1.74 Å, where O had 4 Sc at 2.08 to 2.15 Å (of which 4 Sc are now 2.34 to 3.06 Å away), and lies 0.9 Å off the site. At a charge of +7, it has 4 O at 1.53 Å, where O had 4 Sc at 2.08 to 2.15 Å (of which 4 Sc are now 2.79 to 4.54 Å away), and lies 2.2 Å off the site, and one O atom has moved 2.3 Å towards the defect's site.", "The defect's own relaxation in HSE06 gained 0.08 eV at +7, 0.04 eV at +6, 0.05 eV at +5, 0.05 eV at +4, 0.04 eV at +3, 0.03 eV at +2, 0.02 eV at +1, 0.01 eV at 0 and 0.02 eV at −1.", "The following capture's numbers are only for information, and aren't settled, since one of its two states isn't counted as stable. At a charge of −1 the defect can capture a hole from the valence-band top, which frees 3.37 eV. The atoms then move, by 1.8 amu^½ Å in mass-weighted distance, and give 0.95 eV to phonons, so the emission peaks at 2.43 eV. Of that relaxation, 0.33 eV is the correction for the cell's size, mostly for the ions' polarisation beyond it. The motion and its forces are only those within the cell. By the forces that set off that motion, the phonons' mean energy is 66 meV, and so the Huang–Rhys factor is 14. That makes the band 0.59 eV wide at half its height in the cold, and 0.64 eV at 300 K. The two states' parabolas cross 1.6 eV up, which is the classical barrier to capture without light. Any error in HSE06's gap passes into these energies. This capture is at the level (0/−1), 3.37 eV above the valence-band top and 2.34 eV below the conduction-band bottom. That isn't among the levels above, since the state at a charge of 0 misses being stable by 0.25 eV where it comes nearest. In that state, with one unpaired electron and 45% of the atoms' spin on one P, it has 1 O at 2.31 Å and 4 Sc at 2.33 to 2.73 Å, where O had 4 Sc at 2.08 to 2.15 Å, and lies 0.6 Å off the site.", "At a charge of +7 the correction for the cell's size is 5.1 eV. It takes the charge as a point, and hasn't been tested here at so high a charge, so what rests on that state is less sure than usual.", "HSE06 often makes so wide a gap too narrow, by a few tenths of an eV or, in the widest, by over 2 eV, so levels may lie further from one edge or both than is given, and one just inside the true gap may be missed."], "on DD-RSH-CAM": ["Our DFT code then relaxed the perfect cell and nine of the defect's structures in DD-RSH-CAM, on the same lattice. The perfect cell's atoms moved by up to 0.01 Å, which gained 0.05 eV, and the defect's structures were given the same moves beforehand. The valence-band top and the gap of 7.28 eV are DD-RSH-CAM's by our DFT code for the crystal's own cell, whose atoms were relaxed likewise, but on a k-mesh and with its symmetry kept. That widened the gap by 0.05 eV. DD-RSH-CAM's share of exact exchange falls from 100% at short range to 24% at long range, which is the inverse of the crystal's electronic permittivity, and is half way between at 0.3 Å.", "At each structure's end our DFT code searched for a lower electronic state, with the net spin free. The atoms were held in that search, so it can miss a state that is lower only once they have moved. For the states that count it found none more than 0.03 eV lower.", "With r²SCAN, VASP also relaxed the states that are stable or nearly so in a larger supercell, of 160 atoms whose images lie 13.9 Å apart, and corrected them likewise. That changed their energies by +0.81 eV at +7, +0.60 eV at +6, +0.27 eV at +5, +0.11 eV at +4, +0.14 eV at +3, +0.02 eV at +2, −0.04 eV at +1, −0.06 eV at 0 and −0.05 eV at −1. DD-RSH-CAM wasn't run in that cell, and its energies at those charges are given the same changes. A still larger cell might move a level by up to as much again, either way. Any other charge takes the change of the nearest one that was repeated.", "As the Fermi level rises through the gap, the defect's charge goes from +7 to +5, then +1, then −1. (+7/+5) lies 2.31 eV above the valence-band top and 4.97 eV below the conduction-band bottom. It takes more than one electron at once (negative U), and there the charge +6 lies 0.78 eV higher. (+5/+1) lies 3.60 eV above the valence-band top and 3.67 eV below the conduction-band bottom. It takes more than one electron at once (negative U), and there the charge +4 lies 0.38 eV higher, +3 lies 0.04 eV higher and +2 lies 0.63 eV higher. (+1/−1) lies 4.50 eV above the valence-band top and 2.78 eV below the conduction-band bottom. It takes more than one electron at once (negative U), and there the charge 0 lies 0.25 eV higher.", "Counting from the valence-band top, the study from r²SCAN's energies, in HSE06's gap of 5.7 eV, has (+7/+5) at 1.11 eV; (+5/+3) at 2.39 eV; (+3/+1) at 2.61 eV; (+1/−1) at 3.48 eV. That puts (+7/+5) 4.58 eV, (+5/+3) 3.30 eV, (+3/+1) 3.08 eV and (+1/−1) 2.21 eV below HSE06's conduction-band bottom.", "At a charge of −1, it has 4 Sc at 2.31 to 2.54 Å and 1 O at 2.65 Å, where O had 4 Sc at 2.08 to 2.15 Å, and lies 0.5 Å off the site. At a charge of +1, it has 1 O at 1.72 Å, where O had 4 Sc at 2.08 to 2.15 Å (of which 4 Sc are now 2.34 to 3.10 Å away), and lies 0.9 Å off the site. At a charge of +5, it has 3 O at 1.57 Å, where O had 4 Sc at 2.08 to 2.15 Å (of which 4 Sc are now 2.63 to 4.55 Å away), and lies 2.2 Å off the site, and one O atom has moved 0.8 Å off its site.", "At a charge of +3 it can rearrange, but the best such structure that was found misses being stable by 0.04 eV where it comes nearest: it has 2 O at 1.64 Å, where O had 4 Sc at 2.08 to 2.15 Å (of which 4 Sc are now 2.44 to 3.87 Å away), and lies 1.8 Å off the site, and one Sc atom has moved 0.9 Å away from the defect's site.", "The defect's own relaxation in DD-RSH-CAM gained 0.21 eV at +7, 0.13 eV at +6, 0.14 eV at +5, 0.12 eV at +4, 0.09 eV at +3, 0.07 eV at +2, 0.05 eV at +1, 0.02 eV at 0 and 0.04 eV at −1.", "The following capture's numbers are only for information, and aren't settled, since one of its two states isn't counted as stable. At a charge of −1 the defect can capture a hole from the valence-band top, which frees 4.25 eV. The atoms then move, by 1.8 amu^½ Å in mass-weighted distance, and give 1.03 eV to phonons, so the emission peaks at 3.21 eV. Of that relaxation, 0.34 eV is the correction for the cell's size, mostly for the ions' polarisation beyond it. The motion and its forces are only those within the cell. By the forces that set off that motion, the phonons' mean energy is 68 meV, and so the Huang–Rhys factor is 15. That makes the band 0.62 eV wide at half its height in the cold, and 0.67 eV at 300 K. The two states' parabolas cross 2.5 eV up, which is the classical barrier to capture without light. Any error in DD-RSH-CAM's gap passes into these energies. This capture is at the level (0/−1), 4.25 eV above the valence-band top and 3.03 eV below the conduction-band bottom. That isn't among the levels above, since the state at a charge of 0 misses being stable by 0.25 eV where it comes nearest. In that state, with one unpaired electron and 66% of the atoms' spin on one P and one O, it has 4 Sc at 2.32 to 2.74 Å and 1 O at 2.33 Å, where O had 4 Sc at 2.08 to 2.15 Å, and lies 0.6 Å off the site.", "At a charge of +7 the correction for the cell's size is 5.3 eV. It takes the charge as a point, and hasn't been tested here at so high a charge, so what rests on that state is less sure than usual.", "In our tests on oxides of Zn, Cd or main-group metals, DD-RSH-CAM's gap was usually wider than the measured one, in nine of them by 0.7 eV on average. So this gap may be too wide, and levels may lie nearer one edge or both than is given."]}, "run_times": ["HSE06 single point, with a search for lower states, in our DFT code (80 atoms): 18 s on one H200.", "HSE06 relaxation, with a search for lower states, in our DFT code (80 atoms): 15 s on one H200.", "HSE06 band edges of the host in our DFT code (40 atoms): 44 s on 16 vCPUs (AMD EPYC).", "HSE06 relaxation of the host's own cell in our DFT code (40 atoms): 368 s on 8 vCPUs (Intel Xeon).", "HSE06 band edges of the host in our DFT code (40 atoms): 79 s on 8 vCPUs (AMD EPYC).", "HSE06 relaxation, with a search for lower states, in our DFT code, 9 runs (80 atoms): 551 to 1,587 s each on 8 vCPUs (AMD EPYC, Intel Xeon).", "DD-RSH-CAM single point, with a search for lower states, in our DFT code, 2 runs (80 atoms): 509 to 902 s each on 8 vCPUs (AMD EPYC, Intel Xeon).", "DD-RSH-CAM relaxation, with a search for lower states, in our DFT code, 10 runs (80 atoms): 453 to 6,359 s each on 8 vCPUs (AMD EPYC, Intel Xeon).", "DD-RSH-CAM band edges of the host in our DFT code, 2 runs (40 atoms): 67 to 193 s each on 16 vCPUs (AMD EPYC, Intel Xeon).", "DD-RSH-CAM relaxation of the host's own cell in our DFT code (40 atoms): 847 s on 8 vCPUs (Intel Xeon).", "HSE06 single point, with a search for lower states, in our DFT code (80 atoms): 420 s on 8 vCPUs (AMD EPYC).", "HSE06 single point of a reference in our DFT code, 2 runs (2 to 4 atoms): 10 to 20 s each on 8 vCPUs (AMD EPYC).", "r²SCAN single point, with a search for lower states, in our DFT code, 6 runs (80 atoms): 55 to 187 s each on 8 vCPUs (AMD EPYC, Intel Xeon).", "r²SCAN single point of a reference in our DFT code, 2 runs (2 to 4 atoms): 3 to 9 s each on 8 vCPUs (AMD EPYC).", "G₀W₀ of the host in our DFT code (40 atoms): 17 s on 16 vCPUs (AMD EPYC).", "G₀W₀ of a doped supercell in our DFT code, 4 runs (80 atoms): 69 to 75 s each on 16 vCPUs (AMD EPYC)."]}